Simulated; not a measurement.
{"formula": "HfCoNi2", "space_group": "P4/mmm", "property": "Bader charges", "method": {"name": "r²SCAN, with Bader's analysis of the density", "program": "our DFT code", "known_error": "In our tests on over 100 crystals, our DFT code's and VASP's mean charges of an element differed by 0.01 e in the median, and by about 0.3 e at most, in perchlorates, where our DFT code's match a calculation with all the electrons."}, "notes": ["A Bader charge is not an oxidation state: in a salt it's usually smaller, and in an alloy it also counts how the atoms share the space.", "Our own script averages the atoms' charges, and gives any maximum of the density on a bond between two like atoms of a non-metal or metalloid to those atoms.", "Electrons between the atoms, as in an electride, count as an atom's unless the density has a maximum there.", "The values leave out spin–orbit coupling.", "The remaining notes are on the crystal's structure and ground state.", "r²SCAN puts the magnetic metals Cr, Fe and Co too low in energy beside many of their compounds, so one that has been made can seem unstable, most of all where that element is among its competing phases.", "r²SCAN can give a metal moments that are too large, or that the real one lacks, and can choose the wrong order."], "structure": {"cell": {"a": 3.655, "c": 3.766}, "sites": [["Hf", "1a", 0, 0, 0], ["Co", "1c", 0.5, 0.5, 0], ["Ni", "2e", 0, 0.5, 0.5]], "relaxed_in": "r²SCAN", "starting_structure": "a calculated one from the Alexandria database"}, "values": {"mean_charges_e": {"Hf": 1.56, "Co": -0.45, "Ni": -0.55}, "mean_basin_volumes_Å3": {"Hf": 11.9, "Co": 12.7, "Ni": 12.8}}, "ground_state": {"method": "r²SCAN", "program": "our DFT code", "energy_above_hull_meV_per_atom": 85, "magnetic_order": "ferromagnetic"}, "run_times": {"this_property": ["Our DFT code, r²SCAN single point with Bader charges (4 atoms, 3,888 k-points, spin-polarised): 97 s on 4 vCPUs (AMD EPYC)."]}}